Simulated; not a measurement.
{"formula": "Sr2SiO4", "space_group": "P2_1/m", "property": "Bader charges", "method": {"name": "r²SCAN, with Bader's analysis of the density", "program": "our DFT code", "known_error": "In our tests on over 100 crystals, our DFT code's and VASP's mean charges of an element differed by 0.01 e in the median, and by about 0.3 e at most, in perchlorates, where our DFT code's match a calculation with all the electrons."}, "notes": ["Sites are numbered by element in the order of the structure's list, and are given only where an element's atoms differ by 0.05 e or more.", "A Bader charge is not an oxidation state: in a salt it's usually smaller, and in an alloy it also counts how the atoms share the space.", "Our own script averages the atoms' charges, and gives any maximum of the density on a bond between two like atoms of a non-metal or metalloid to those atoms.", "The remaining notes are on the crystal's structure and ground state.", "The gap in r²SCAN is typically 20 to 30% too narrow, by our tests."], "caution": "The crystal's structure or ground state is in some doubt; see the notes after the results.", "structure": {"cell": {"a": 5.193, "b": 5.738, "c": 6.986, "beta": 105.86}, "sites": [["Sr", "2e", 0.1115, 0.25, 0.1089], ["Sr", "2e", 0.7939, 0.25, 0.502], ["Si", "2e", 0.3655, 0.25, 0.7322], ["O", "2e", 0.3041, 0.25, 0.4838], ["O", "2e", 0.687, 0.25, 0.8239], ["O", "4f", 0.2063, 0.0237, 0.784]], "relaxed_in": "r²SCAN", "starting_structure": "a calculated one from the Alexandria database"}, "values": {"mean_charges_e": {"Sr": 1.63, "Si": 3.28, "O": -1.63}, "charges_of_unlike_sites_e": {"Sr1": 1.66, "Sr2": 1.6}, "mean_basin_volumes_Å3": {"Sr": 16.6, "Si": 2.9, "O": 16.0}}, "ground_state": {"method": "r²SCAN", "program": "our DFT code", "energy_above_hull_meV_per_atom": 97, "magnetic_order": "none"}, "notes_on_the_results": {"notes": ["The remaining notes are on the crystal's structure and ground state.", "The crystal lies 97 meV per atom above another structure of this formula, one from the Materials Project in space group P2_1/c."]}, "run_times": {"this_property": ["Our DFT code, r²SCAN single point with Bader charges (14 atoms, 200 k-points): 25 s on 4 vCPUs (AMD EPYC)."]}}